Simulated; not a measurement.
{"film": "amorphous In–Ga–Zn oxide (In:Ga:Zn = 2:3:1)", "defect": "one added H", "series": "Added H atoms in amorphous In–Ga–Zn oxide (In:Ga:Zn = 2:3:1), from site to site", "method": "Plane-wave PAW DFT in our DFT code, at the one k-point (¼, ¼, ¼) and at the film's own fixed lattice. r²SCAN found the structures, with the middle of a smooth cutoff at 330 eV in the searches and then at 540 eV. HSE06, DD-PBE0 and HISS are single points at those structures, at 510 eV. DD-PBE0 has 1/ε∞ = 0.282 of exact exchange, by the film's calculated ε∞, and HISS is a double range-separated hybrid. An even number of electrons was relaxed without spin, and then tested for a lower magnetic state in r²SCAN, but in the hybrids only at saddles with a narrow gap. \"HSE06, relaxed\" is no single point, but has each structure converged again in HSE06. At each charge DFT relaxed starting structures about the site, and for a full shell that stayed there a learned potential proposed more. The lowest form at the site was taken, which needn't be the lowest in the cell. Where hops were searched, it then settled, step by step, into any lower minimum that it reaches with its electrons kept, either over less than 0.2 eV or, if that minimum is no hop away, by a way no higher than its lowest hop. Values are for the settled form unless they say otherwise. H was searched throughout one sphere, of radius 3.5 Å about an O, so its forms lie at different places. At +1 it's a hydroxyl. At −1 it was searched as H⁻ on metal, and separately as a hydroxyl beside two electrons that metals trap within 4.2 Å of the H, and a level takes the lower of those in each method unless it says otherwise. That second search mostly began by drawing two metals together as the O between them made way. It had no learned potential, hops or settling, so how fast its form arises is unknown, and charge 0 wasn't started from it. A hop moves an O or H by over 1.5 Å to another site, or changes what an H is bonded to. It keeps any trapped electrons at every minimum and saddle on its way, and in r²SCAN has a barrier back of at least 0.15 eV. Its barrier is r²SCAN's highest saddle over the start, with no zero-point energy or correction for images. Where it has several, those within 0.1 eV of that one were tested too, and some lower ones, as where its prefactor is large. Its rate adds the waiting time over any of them that lengthens the wait by a quarter or more in some method. An untested one may still be the slowest. A rate is along that one way, and counts no time in any minimum but the start. A hop's end may fall further. A single hop may be undone, so these aren't the activation energies of diffusion. Climbing-image nudged elastic bands (NEBs) ran towards the likeliest neighbouring minima. A saddle was sought at each hump, and any that converged was relaxed down both sides, until saddles, or NEBs with no hump, joined the two ends, or a few rounds had run. The lowest hops found are given, with each sort of end in turn. Rates are from harmonic transition-state theory with quantum modes and no thermal expansion, times Skodje and Truhlar's tunnelling factor for a parabolic barrier. A prefactor is one saddle's rate divided by exp(−barrier/kT), so it includes the zero-point energy, which the barrier leaves out. Every method's rate has r²SCAN's prefactor, in which any other mode within 15 cm⁻¹ of zero counts as 15. The modes are the whole cell's, at the lower cutoff. Structures and charges are r²SCAN's. In, Ga and Zn count as bonded to O within 2.65, 2.35 and 2.5 Å, and to H within 2.45, 2.2 and 2.25. A bond to O is broken or made if it passes that by 0.15 Å on both sides. Coordinates are in Å from the O, the vacant site, the H or the middle of two H.", "film's_making": "The film is modelled by 8 cubic, periodic and stoichiometric cells of 174 atoms, with no surface and no hydrogen of their own. A learned potential cooled each from a melt, at 10 K/ps from 1,900 to 700 K, at no pressure. r²SCAN relaxed the cells to zero pressure, though a cube keeps a shear stress of about 1 GPa, and aged them: it put a vacancy (neutral, and +2) or a proton at each O, or a hydride beside each metal atom, relaxed, undid that and relaxed again, and kept any form that was over 0.04 eV lower with no O–O or metal–metal bond. A wider search can still find lower ones. A sputtered or ALD film isn't made so, and its structure may differ.", "known_errors": "At 34 sites r²SCAN's search was repeated with twice the effort and another seed. Of their 50 lowest barriers, 37 stayed within 0.05 eV. The rest moved by a median of 24%, and three several-fold, mostly as the defect began in another form. At the full cutoff and with opposite finite differences, 12 hops' r²SCAN prefactors moved by 0.08 of a decade (root mean square; 20%), but the harmonic approximation itself wasn't tested. Converged again in cells eight times as large, in r²SCAN at the lower cutoff, 61 barriers moved by 0.10 eV (root mean square; 12% of their mean), and most where the defect rearranges the film widely. Nine more had saddles whose filled level lay over r²SCAN's conduction edge or within 0.3 eV of it, and at least four of those ionised. Even with their electrons kept at the defect, the nine fell by 25% on average (17% in HSE06 at those structures), and two by over 75%. At the same structures, 31 r²SCAN barriers differed in VASP by 0.05 eV (root mean square; 6%). Against the RPA at the same structures, 36 barriers of defects with H were on average 12% lower in r²SCAN, and 7 to 8% in HSE06 and DD-PBE0, while HISS's scattered by 12%. For 24 of bare vacancies, the root mean square difference was 5% in HSE06 and DD-PBE0, 10% in r²SCAN and 14% in HISS. ", "lab_check": "We found no measurement of single hops in a film, or of H⁻'s, so only H⁺'s long-range diffusion was tested. For H⁺ in crystalline In₂O₃, HSE06's diffusivity at 450 °C was 6 times the measured one, within our bar of 30 times, but its activation energy was 44% (0.21 eV) too high, which misses our bar of 25%. In amorphous InGaZnO₄, HSE06's diffusivity (a geometric mean of eight cells) was off from four measured ones by a factor of 12 (from the logarithms' root mean square), within the bar of 30, being about 12 times too low at 100 °C and 19 times too high at 400. Its activation energy was 54% (0.44 eV) over the slope through those four, which misses the bar of 25%, and the other methods' were 46 to 68% over. The search was widened after the first comparison, in which HSE06 had a factor of 14 and 61%. The four are from one study, by way of a later paper's figure, of films rich in H whose ratio we took to be 1:1:1, and don't lie on one line: deuterium's slope up to 200 °C is 0.89 eV, and H's from 300 °C is 1.29. In crystalline ZnO, where we set no bar as measured slopes disagree, HSE06's diffusivity at 300 °C was about 85 times two measured ones, which traps may lower. Models of films' anneals and transistors' drift that were built on like calculations have missed their tests against measurements.", "cell": {"atoms": "In24 Ga36 Zn12 O102", "side_Å": 13.03, "film's_density_g/cm³": 5.81}, "site": "cell 1, site 86, an O that was chosen at random, apart from its cell's others", "charges": [{"charge": "+1", "start": {"hydrogen_is": "a hydroxyl", "hydrogen": [{"nearest_O_Å": 0.971, "next_O_Å": 2.07, "between_those_O_Å": 2.67, "nearest_O's_metals": "Ga at 1.88 Å (5 O), In at 2.21 Å (6 O)", "Bader_charge_e": 0.58}]}, "search": "21 relaxations at neighbouring places, 40 NEBs and 45 saddles", "hops": [{"hop": "the proton moves to another O", "saddles_on_the_way": 2, "at_the_highest": "H turns on its O", "H_moves_Å": [2.04], "film's_change": {"furthest_move": "O by 0.89 Å", "move_over_0.5_Å": "2 O and 1 Zn", "bonds_broken": "1 Zn–O"}, "saddle": {"its_unstable_mode_moves_most": "H", "hydrogen": [{"nearest_O_Å": 0.971, "next_O_Å": 2.19, "between_those_O_Å": 2.9, "nearest_O's_metals": "Ga at 1.93 Å (5 O), Ga at 2.00 Å (5 O), Zn at 2.48 Å (4 O)", "Bader_charge_e": 0.59}], "atoms_within_3.5_Å_of_the_moving_H_xyz": "H 0.00 0.00 0.00; O 0.85 0.27 -0.38; Zn 0.58 -1.36 1.57; O -0.64 0.11 2.10; O -1.22 -1.97 0.64; Ga 0.71 2.04 -1.13; Ga 1.50 -0.87 -1.89; O -0.18 -1.77 -2.17; Ga -2.23 -0.77 1.54; O 0.33 2.73 0.69; Ga -0.42 1.88 2.19; O 1.39 -2.56 0.17; O 1.15 0.78 -2.75; O 2.30 -0.29 2.03; Zn 3.17 0.47 0.48; O -0.94 2.69 -1.80; O -3.12 0.85 1.11; In -0.44 -3.34 -0.69; Zn -2.86 1.79 -0.75", "imaginary_wavenumber_cm⁻¹": 182}, "end": {"hydrogen_is": "a hydroxyl", "hydrogen": [{"nearest_O_Å": 0.999, "next_O_Å": 1.61, "between_those_O_Å": 2.6, "nearest_O's_metals": "Ga at 1.90 Å (5 O), Ga at 2.01 Å (5 O), Zn at 2.18 Å (4 O)", "Bader_charge_e": 0.62}]}, "end_over_the_start_eV": {"r²SCAN": 0.3, "HSE06": 0.33, "DD-PBE0": 0.34, "HISS": 0.36, "HSE06, relaxed": 0.34}, "barrier_eV": {"r²SCAN": 0.47, "HSE06": 0.52, "DD-PBE0": 0.53, "HISS": 0.55, "HSE06, relaxed": 0.53}, "barrier's_range_across_methods": {"eV": 0.07, "percent_of_their_mean": 14}, "repeats": [{"method": "Exact exchange with RPA correlation in our DFT code, on r²SCAN's orbitals, with a screening cutoff of 200 eV and at the same k-point and structures. The program warns of so coarse a mesh, but in one InGaZnO₄ cell a 2×2×2 one moved a level and two barriers by under 0.01 eV (about 1% of a barrier).", "barrier_eV": 0.53}, {"method": "r²SCAN in VASP 6.6.1, with its usual PAW potentials (In_d, Ga_d, Zn, O and H), at 600 eV and at the same k-point and structures. Where a filled level lies within 0.5 eV of the conduction edge, the lower of a singlet and a triplet is taken. A charged cell's PBEsol start warns of BRMIX, as it begins from neutral atoms.", "barrier_eV": 0.46}], "zero-point_change_eV": -0.03, "other_saddles_that_slow_it": [{"over_r²SCAN's_highest_eV": {"r²SCAN": -0.08, "HSE06": -0.03, "DD-PBE0": 0.01, "HISS": 0.12}, "imaginary_wavenumber_cm⁻¹": 676, "zero-point_change_eV": -0.15, "prefactor_THz": {"100 °C": 940.0, "250 °C": 300.0, "400 °C": 170.0}}], "rates": {"100 °C": {"prefactor_THz": 15.0, "log10_of_the_rate_per_second": {"r²SCAN": 6.8, "HSE06": 6.1, "DD-PBE0": 6.0, "HISS": 5.6, "HSE06, relaxed": 6.0}, "range_in_decades": 1.2, "H's_rate_over_D's": 1.2}, "250 °C": {"prefactor_THz": 14.0, "log10_of_the_rate_per_second": {"r²SCAN": 8.6, "HSE06": 8.1, "DD-PBE0": 8.0, "HISS": 7.7, "HSE06, relaxed": 8.0}, "range_in_decades": 0.9, "H's_rate_over_D's": 1.2}, "400 °C": {"prefactor_THz": 13.0, "log10_of_the_rate_per_second": {"r²SCAN": 9.6, "HSE06": 9.2, "DD-PBE0": 9.1, "HISS": 8.8, "HSE06, relaxed": 9.1}, "range_in_decades": 0.7, "H's_rate_over_D's": 1.2}}, "notes": ["Its rates, and H's over D's (in r²SCAN), count the other saddle given too, while the barrier and the prefactor beside them are those of r²SCAN's highest alone. A height over it is from single points at both saddles, as the search left them, with spin tested only at a narrow gap. Relaxed HSE06 takes HSE06's."]}, {"hop": "the proton moves to another O", "saddles_on_the_way": 2, "H_moves_Å": [4.36], "film's_change": {"furthest_move": "O by 1.08 Å", "move_over_0.5_Å": "1 O", "bonds_made": "1 Ga–O"}, "saddle": {"its_unstable_mode_moves_most": "H", "hydrogen": [{"nearest_O_Å": 1.209, "next_O_Å": 1.27, "between_those_O_Å": 2.41, "nearest_O's_metals": "Ga at 1.89 Å (4 O), In at 2.18 Å (5 O), In at 2.49 Å (6 O)", "Bader_charge_e": 0.59}], "atoms_within_3.5_Å_of_the_moving_H_xyz": "H 0.00 0.00 0.00; O -0.01 -1.14 -0.39; O 0.52 0.99 0.60; In 2.10 0.18 -0.54; In 0.53 -1.71 1.64; O -0.81 1.17 -1.99; Ga -2.11 1.17 -0.62; Ga 0.56 -2.07 -1.94; O -1.88 2.02 0.99; O -1.56 -1.19 2.24; O -2.92 -0.50 -0.42; O 2.45 -1.51 0.88; Ga 0.04 2.59 1.55; O 2.08 1.78 -1.95; O 2.42 -1.39 -1.94; Ga -2.89 -1.64 1.04", "imaginary_wavenumber_cm⁻¹": 1214}, "end": {"hydrogen_is": "a hydroxyl", "hydrogen": [{"nearest_O_Å": 0.971, "next_O_Å": 1.98, "between_those_O_Å": 2.9, "nearest_O's_metals": "Ga at 1.89 Å (5 O), In at 2.23 Å (6 O), In at 2.56 Å (6 O)", "Bader_charge_e": 0.6}]}, "end_over_the_start_eV": {"r²SCAN": 0.02, "HSE06": 0.08, "DD-PBE0": 0.09, "HISS": 0.1, "HSE06, relaxed": 0.07}, "barrier_eV": {"r²SCAN": 0.83, "HSE06": 0.85, "DD-PBE0": 0.87, "HISS": 0.88, "HSE06, relaxed": 0.85}, "barrier's_range_across_methods": {"eV": 0.05, "percent_of_their_mean": 5}, "zero-point_change_eV": -0.12, "rates": {"100 °C": {"prefactor_THz": 570.0, "log10_of_the_rate_per_second": {"r²SCAN": 3.5, "HSE06": 3.3, "DD-PBE0": 3.1, "HISS": 2.9, "HSE06, relaxed": 3.2}, "range_in_decades": 0.6, "H's_rate_over_D's": 7.1}, "250 °C": {"prefactor_THz": 110.0, "log10_of_the_rate_per_second": {"r²SCAN": 6.0, "HSE06": 5.9, "DD-PBE0": 5.7, "HISS": 5.6, "HSE06, relaxed": 5.8}, "range_in_decades": 0.4, "H's_rate_over_D's": 3.6}, "400 °C": {"prefactor_THz": 54.0, "log10_of_the_rate_per_second": {"r²SCAN": 7.5, "HSE06": 7.4, "DD-PBE0": 7.3, "HISS": 7.1, "HSE06, relaxed": 7.3}, "range_in_decades": 0.3, "H's_rate_over_D's": 2.7}}}, {"hop": "the proton moves to another O", "saddles_on_the_way": 3, "H_moves_Å": [3.02], "film's_change": {"furthest_move": "In by 0.72 Å", "move_over_0.5_Å": "1 In", "bonds_broken": "1 In–O", "bonds_made": "1 In–O and 1 Ga–O"}, "saddle": {"its_unstable_mode_moves_most": "H", "hydrogen": [{"nearest_O_Å": 1.15, "next_O_Å": 1.31, "between_those_O_Å": 2.44, "nearest_O's_metals": "Zn at 1.97 Å (4 O), In at 2.29 Å (6 O), In at 2.34 Å (6 O), In at 2.64 Å (6 O)", "Bader_charge_e": 0.59}], "atoms_within_3.5_Å_of_the_moving_H_xyz": "H 0.00 0.00 0.00; O 1.09 -0.02 -0.35; O -1.30 0.07 0.09; Zn 0.89 1.70 0.60; In -0.98 -0.85 -1.76; O 1.06 -0.22 2.40; In 1.69 -1.73 1.04; Ga -2.16 1.59 0.84; O 0.13 -2.80 0.21; O -0.64 2.57 1.29; O -0.32 0.81 -2.85; O 1.20 2.79 -1.08; In -1.82 -2.64 0.81; Ga 1.33 1.68 -2.61; In 3.30 -0.36 -1.04", "imaginary_wavenumber_cm⁻¹": 700}, "end": {"hydrogen_is": "a hydroxyl", "hydrogen": [{"nearest_O_Å": 0.973, "next_O_Å": 1.89, "between_those_O_Å": 2.82, "nearest_O's_metals": "Zn at 2.02 Å (6 O), In at 2.14 Å (6 O), In at 2.62 Å (6 O)", "Bader_charge_e": 0.55}]}, "end_over_the_start_eV": {"r²SCAN": 0.92, "HSE06": 0.95, "DD-PBE0": 0.97, "HISS": 1.03}, "barrier_eV": {"r²SCAN": 1.1, "HSE06": 1.15, "DD-PBE0": 1.17, "HISS": 1.21, "HSE06, relaxed": 1.12}, "barrier's_range_across_methods": {"eV": 0.11, "percent_of_their_mean": 9}, "zero-point_change_eV": -0.12, "other_saddles_that_slow_it": [{"over_r²SCAN's_highest_eV": {"r²SCAN": -0.02, "HSE06": -0.02, "DD-PBE0": -0.03, "HISS": -0.05}, "imaginary_wavenumber_cm⁻¹": 106, "zero-point_change_eV": -0.03, "prefactor_THz": {"100 °C": 230.0, "250 °C": 220.0, "400 °C": 210.0}}], "rates": {"100 °C": {"prefactor_THz": 6300.0, "log10_of_the_rate_per_second": {"r²SCAN": -0.4, "HSE06": -1.0, "DD-PBE0": -1.1, "HISS": -1.4, "HSE06, relaxed": -0.4}, "range_in_decades": 1.0, "H's_rate_over_D's": 1.3}, "250 °C": {"prefactor_THz": 2500.0, "log10_of_the_rate_per_second": {"r²SCAN": 3.8, "HSE06": 3.4, "DD-PBE0": 3.3, "HISS": 3.1, "HSE06, relaxed": 3.7}, "range_in_decades": 0.7, "H's_rate_over_D's": 1.3}, "400 °C": {"prefactor_THz": 1500.0, "log10_of_the_rate_per_second": {"r²SCAN": 6.1, "HSE06": 5.8, "DD-PBE0": 5.7, "HISS": 5.5, "HSE06, relaxed": 6.1}, "range_in_decades": 0.6, "H's_rate_over_D's": 1.3}}, "notes": ["At the end, relaxing in HSE06 led to another structure, with a move of 0.7 Å, so that has no value.", "Its prefactor is unusually large, as the modes are much softer at the saddle. The harmonic rate may be too high.", "Its rates, and H's over D's (in r²SCAN), count the other saddle given too, while the barrier and the prefactor beside them are those of r²SCAN's highest alone. A height over it is from single points at both saddles, as the search left them, with spin tested only at a narrow gap. Relaxed HSE06 takes HSE06's."]}]}, {"charge": "−1", "start": {"hydrogen_is": "H on metal", "hydrogen": [{"nearest_O_Å": 2.585, "its_metals": "Zn at 1.56 Å (3 O)", "Bader_charge_e": -0.41}]}, "search": "22 relaxations at neighbouring places, 14 NEBs and 21 saddles", "ionising": "It can give electrons to the conduction band, as it becomes a hydroxyl. In r²SCAN the lowest such way found has its top 1.27 eV over the start. That is only an upper bound, and has no rate, since the band lies well over its true edge at this k-point.", "hops": [{"hop": "H moves among the metals", "saddles_on_the_way": 2, "H_moves_Å": [3.33], "film's_change": {"furthest_move": "O by 0.79 Å", "move_over_0.5_Å": "1 O", "bonds_made": "1 Zn–O"}, "saddle": {"its_unstable_mode_moves_most": "H", "hydrogen": [{"nearest_O_Å": 2.281, "its_metals": "Ga at 1.59 Å (4 O), Zn at 2.16 Å (4 O)", "Bader_charge_e": -0.44}], "atoms_within_3.5_Å_of_the_moving_H_xyz": "H 0.00 0.00 0.00; Ga -0.95 -1.23 -0.34; Zn -0.95 1.60 -1.10; O -2.22 0.50 -0.11; O 2.18 0.57 -0.39; Ga 2.06 -1.10 0.44; O 0.65 -2.32 0.03; O -0.12 2.46 0.56; Ga 1.46 1.71 1.33; O 1.82 -0.02 1.99; O -1.22 -1.40 -2.19; Ga 1.91 1.15 -2.10; O 0.31 1.95 -2.51; Zn -2.35 1.51 1.59; O -2.25 -2.48 0.34", "imaginary_wavenumber_cm⁻¹": 194}, "end": {"hydrogen_is": "H on metal", "hydrogen": [{"nearest_O_Å": 2.432, "its_metals": "Zn at 1.74 Å (4 O), Ga at 1.75 Å (4 O)", "Bader_charge_e": -0.48}]}, "end_over_the_start_eV": {"r²SCAN": 0.59, "HSE06": 0.64, "DD-PBE0": 0.68, "HISS": 0.85, "HSE06, relaxed": 0.64}, "barrier_eV": {"r²SCAN": 0.96, "HSE06": 1.01, "DD-PBE0": 1.04, "HISS": 1.19, "HSE06, relaxed": 1.01}, "barrier's_range_across_methods": {"eV": 0.23, "percent_of_their_mean": 22}, "repeats": [{"method": "Exact exchange with RPA correlation in our DFT code, on r²SCAN's orbitals, with a screening cutoff of 200 eV and at the same k-point and structures. The program warns of so coarse a mesh, but in one InGaZnO₄ cell a 2×2×2 one moved a level and two barriers by under 0.01 eV (about 1% of a barrier).", "barrier_eV": 0.99}, {"method": "r²SCAN in VASP 6.6.1, with its usual PAW potentials (In_d, Ga_d, Zn, O and H), at 600 eV and at the same k-point and structures. Where a filled level lies within 0.5 eV of the conduction edge, the lower of a singlet and a triplet is taken. A charged cell's PBEsol start warns of BRMIX, as it begins from neutral atoms.", "barrier_eV": 0.91}], "zero-point_change_eV": -0.04, "rates": {"100 °C": {"prefactor_THz": 26.0, "log10_of_the_rate_per_second": {"r²SCAN": 0.4, "HSE06": -0.2, "DD-PBE0": -0.7, "HISS": -2.7, "HSE06, relaxed": -0.2}, "range_in_decades": 3.1, "H's_rate_over_D's": 1.0}, "250 °C": {"prefactor_THz": 24.0, "log10_of_the_rate_per_second": {"r²SCAN": 4.1, "HSE06": 3.7, "DD-PBE0": 3.3, "HISS": 1.9, "HSE06, relaxed": 3.7}, "range_in_decades": 2.2, "H's_rate_over_D's": 1.1}, "400 °C": {"prefactor_THz": 23.0, "log10_of_the_rate_per_second": {"r²SCAN": 6.2, "HSE06": 5.8, "DD-PBE0": 5.6, "HISS": 4.4, "HSE06, relaxed": 5.8}, "range_in_decades": 1.7, "H's_rate_over_D's": 1.1}}}]}], "note_on_the_runs": "A run of rough relaxations has up to four, with the time of all and the steps of the longest.", "run_times": ["rough r²SCAN relaxations of a search, in our DFT code, 12 runs (175 atoms): 50 to 447 s each on 8 vCPUs (AMD EPYC).", "rough r²SCAN bands, with their saddles and descents, in our DFT code, 50 runs (175 atoms): 144 to 5,122 s each on 8 vCPUs (AMD EPYC, Intel Xeon).", "rough r²SCAN bands, with their saddles and descents, in our DFT code, 4 runs (175 atoms): 1,644 to 5,247 s each on 4 vCPUs (AMD EPYC, Intel Xeon).", "r²SCAN saddle search and single point, in our DFT code, 5 runs (175 atoms): 251 to 697 s each on 8 vCPUs (AMD EPYC, Intel Xeon).", "single points in HSE06, DD-PBE0, HISS, with the search for lower states, in our DFT code, 8 runs (175 atoms): 41 to 63 s each on one H100.", "HSE06 saddle search and single point, in our DFT code, 4 runs (175 atoms): 30 to 48 s each on one H100.", "r²SCAN relaxation and single point, in our DFT code, 4 runs (175 atoms): 323 to 510 s each on 8 vCPUs (AMD EPYC, Intel Xeon).", "HSE06 relaxation and single point, in our DFT code, 4 runs (175 atoms): 24 to 37 s each on one H100.", "the whole cell's rough r²SCAN force constants, by finite differences, in our DFT code, 7 runs (175 atoms): 186 to 230 s each on one H100.", "the whole cell's rough r²SCAN force constants, by finite differences, in our DFT code (175 atoms): 20,497 s on 4 vCPUs (Intel Xeon).", "single point with r²SCAN, then the RPA, in our DFT code, 4 runs (175 atoms): 96 to 105 s each on one H100.", "single points in r²SCAN, HSE06, DD-PBE0, HISS, with the search for lower states, in our DFT code, 4 runs (175 atoms): 41 to 51 s each on one H100."]}